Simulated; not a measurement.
{"step": "Al(CH3)3* + NiCl2* → Al(CH3)3Cl* + NiCl*", "face": "NiAl(100)", "about": "Part of a network of reactions for the thermal atomic layer deposition of NiAl on itself. The slab was cut from the crystal at rev-vdW-DF2's lattice (a = 2.881 Å), and is 8.6 Å thick, with its lowest 57% of atoms held and Al outermost. In rev-vdW-DF2 its surface energy is 26% above that of the lowest face that was tried, (110), at chemical potentials midway between those of the film's equilibria with its two neighbouring solids. In rev-vdW-DF2's tests of this slab with Cl, CO and an adatom, a finer k-mesh than the energies' moved an energy of adsorption by up to 0.02 eV (1.4%), a wider cell (where the site was the same) by 0.007 eV (0.4%), and more held layers by 0.03 eV (1.9%), where the percentages are of those energies' mean size.", "method": "Plane-wave PAW DFT in our DFT code. rev-vdW-DF2 made the structures and vibrations, from starts that learned potentials proposed, and r²SCAN+rVV10, optB88-vdW and RPBE are single points on those structures. optB88-vdW is close kin to rev-vdW-DF2, so their agreement shows little, and RPBE has no dispersion, so it binds large fragments too weakly. A star marks what is adsorbed. Each fragment is alone in its cell on a clean face, where a film that grows is crowded and rough. Energies are electronic, with no zero-point energy unless they say so. The slab is Al48Ni36, with its lowest 48 atoms held, in a cell of 1.00 nm² by 27.5 Å, with a dipole correction. Its k-mesh is 2×2 shifted for structures and 3×3 shifted for energies, which are extrapolated from a Gaussian smearing of 0.2 eV. Each energy had a search for lower electronic states. rev-vdW-DF2's also tested for a magnet, and the other methods have spin only where it found one. Wavenumbers are with the slab held still, so by the reduced mass the stretch of a bond to one of its atoms is too low, by up to about half where that atom is much the lighter. Reactants and products are each at their lowest found, and apart, from runs that aren't among those timed here. For a metal complex that any cycle doses, a whole silane, H2, O2, O3 and N2O, that is only among the forms in which it lands from the gas. Atoms count as bonded within 1.22 times the sum of their covalent radii plus 0.1 Å, and hollows of different stacking aren't told apart.", "search": "The learned potential PET-MAD began 18 scans and 40 guesses with the bonds half made, and refined the lowest, which it also tried at 24 other places. Another learned potential climbed from 32 copies of the lowest tops. DFT tried 2 of the lowest paths, and a lower one may exist. Moves between sites and conformers are taken to be faster than the step. One calculator jumped between all these structures, which is the likely cause of any warning on its trajectory's energy.", "known_errors": ["Against 15 barriers of small molecules on Ru, Rh, Ir and NiAl, derived from measurements (three are those of functionals that match molecular beams, one of them RPBE), the mean absolute error was 0.41 eV (46% of the mean size) in rev-vdW-DF2, 0.50 (55%) in r²SCAN+rVV10, 0.35 (39%) in optB88-vdW and 0.16 (18%) in RPBE. On average rev-vdW-DF2 put the 7 from the gas 0.56 eV (77%) too low, the 5 splittings on the surface 0.29 eV (31%) too low and the 3 recombinations 0.28 eV (22%) too high. In rev-vdW-DF2, 29 differences between them of over 0.2 eV (0.87 on average) were 58% off, and 86% had the right sign. So rev-vdW-DF2 missed our pass mark (0.2 eV and 25%, with differences under 50% off and 85% right in sign). RPBE met it. Trends between faces are barely tested. No measured case had a halogen, a precursor or a large ligand, or was on Mo or a silicide.", "In all 26 whole reactions that were checked against tabulated enthalpies (of metal halides, carbonyls and RuO₄), all four methods put the way from the gaseous precursor to the film too far uphill, by a mean 1.6 to 1.9 eV a molecule (47% to 57% of the mean size). Their spread doesn't show this error, and how it's shared among the steps is unknown.", "A random 162 steps were searched again on PET-MAD alone, about three times as hard and from another seed. In rev-vdW-DF2 its top was over 0.1 eV lower (about 14% of a typical barrier) in 24, and that much higher in 11. Only 10 of the lower ones were converged saddles that lead to the products, and those were at most 0.5 eV lower.", "As a test of the program alone, VASP made r²SCAN+rVV10 single points on the same structures for 1099 steps of smaller fragments without spin. Its barriers differed from our DFT code's by a mean 0.004 eV (0.6% of their mean size), and by at most 0.03."], "outcome": "On the lowest proposed path DFT couldn't converge this step's saddle, so the barrier is only an estimate, which may be too high or too low. The top is no stationary point: DFT relaxed it with its reacting coordinates held where PET-MAD's path was highest, and with springs on any other bond within the adsorbate that was about to part. ", "reaction_energy_eV": {"rev-vdW-DF2": 0.07, "r²SCAN+rVV10": 0.16, "optB88-vdW": 0.03, "RPBE": 0.13, "range": "0.13 eV, of values near zero (0.13 eV without RPBE)", "signs": "too near zero to tell"}, "in_rev-vdW-DF2": {"apart": {"Al(CH3)3*": "Al to 4 Al and 1 Ni; C to 1 Al (×2)", "NiCl2*": "Ni to 4 Al and 1 Ni; Cl to 1 Al (×2)", "Al(CH3)3Cl*": "Al to 4 Al and 1 Ni; C to 1 Al (×2); Cl to 1 Al", "NiCl*": "Ni to 4 Al and 1 Ni; Cl to 1 Al"}, "at_the_top": {"bonds_to_the_slab_Å": {"Al1–Al(s)": [2.66, 2.8, 3.03, 3.04], "C6–Al(s)": [2.09], "C10–Al(s)": [2.19], "Ni14–Al(s)": [2.36, 2.36, 2.42, 2.46], "Ni14–Ni(s)": [2.74], "Cl15–Al(s)": [2.35, 2.66], "Cl16–Al(s)": [2.35]}, "own_bonds_Å": {"Al1–C2": 1.97, "Al1–C6": 2.41, "Al1–C10": 2.14, "Ni14–Cl16": 2.25}, "bader_charge_e": -3.74, "bader_charges_e": {"Al1": 1.4, "C2": -0.7, "C6": -0.85, "C10": -0.94, "Ni14": -1.23, "Cl15": -0.83, "Cl16": -0.73}, "work_function_eV": {"clean": 4.22, "with_it": 4.24}, "d_band_centre_of_the_bonded_atoms_when_clean_eV": -1.98, "largest_move_of_a_slab_atom_Å": 0.16}}, "notes": ["Past the top further bonds part, to give Al(CH3)Cl* + NiCl* + 2 CH3*, so the path doesn't end at the equation's products, and any backward rate follows only from detailed balance."], "run_times": ["a search for a fragment's poses with the learned potential PET-MAD (97 atoms): 1,391 s on 16 vCPUs (Intel Xeon).", "a search for a step's saddles with the learned potential PET-MAD (100 atoms): 2,264 s on 16 vCPUs (AMD EPYC).", "rev-vdW-DF2 search for a saddle and its ends in our DFT code, with the learned potential PET-MAD choosing the steps (100 atoms): 3,667 s on 16 vCPUs (AMD EPYC).", "rev-vdW-DF2 relaxation of a slab in our DFT code (84 atoms): 53 s on 16 vCPUs (Intel Xeon).", "rev-vdW-DF2 single point on a slab in our DFT code, with a search for lower electronic states, 3 runs (84 to 100 atoms): 37 to 496 s each on 16 vCPUs (AMD EPYC, Intel Xeon).", "r²SCAN+rVV10 single point on a slab in our DFT code, with a search for lower electronic states, 2 runs (84 to 100 atoms): 130 to 145 s each on 16 vCPUs (AMD EPYC).", "optB88-vdW single point on a slab in our DFT code, with a search for lower electronic states, 2 runs (84 to 100 atoms): 73 to 79 s each on 16 vCPUs (AMD EPYC, Intel Xeon).", "RPBE single point on a slab in our DFT code, with a search for lower electronic states, 2 runs (84 to 100 atoms): 44 to 84 s each on 16 vCPUs (Intel Xeon).", "searches for saddles and their ends with a learned potential, and not DFT (100 atoms): 16 s on one shared H100.", "rev-vdW-DF2 force constants of an adsorbate by finite differences in our DFT code, 3 runs (100 atoms): 548 to 1,053 s each on 16 vCPUs (AMD EPYC, Intel Xeon)."]}